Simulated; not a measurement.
{"fragment": "CO", "formula": "CO", "covered_by": "O*, 10 in the cell, or 9.7 a nm²", "face": "Ir(111)", "about": "Part of a network of reactions for the thermal atomic layer deposition of Ir on itself. The slab was cut from the crystal at rev-vdW-DF2's lattice (a = 3.859 Å), and is 11.1 Å thick, with its lowest 67% of atoms held. In rev-vdW-DF2's tests of this slab with Cl, CO and an adatom, a finer k-mesh than the energies' moved an energy of adsorption by up to 0.02 eV (1.0%), a wider cell (where the site was the same) by 0.05 eV (2.3%), and more held layers by 0.06 eV (2.9%), where the percentages are of those energies' mean size.", "method": "Plane-wave PAW DFT in our DFT code. rev-vdW-DF2 made the structures and vibrations, from starts that learned potentials proposed, and r²SCAN+rVV10, optB88-vdW and RPBE are single points on those structures. optB88-vdW is close kin to rev-vdW-DF2, so their agreement shows little. RPBE has no dispersion, so it binds large fragments too weakly, to the slab and to each other. A star marks what is adsorbed. Energies are electronic, with no zero-point energy unless they say so. PET-MAD ran with D3 dispersion. The slab is Ir96, with its lowest 64 atoms held, in a cell of 1.03 nm² by 27.5 Å, with a dipole correction. Its k-mesh is 2×2 shifted for structures and 3×3 shifted for energies, which are extrapolated from a Gaussian smearing of 0.2 eV. Each energy had a search for lower electronic states. rev-vdW-DF2's also tested for a magnet, and the other methods have spin only where it found one. In a bond or a structure the slab's atoms are marked (s) and the layer's (l), and z is from the slab's highest atom under the layer alone. Atoms count as bonded within 1.22 times the sum of their covalent radii plus 0.1 Å, and hollows of different stacking aren't told apart. Wavenumbers are with the slab held still, so by the reduced mass the stretch of a bond to one of its atoms is too low, by up to about half where that atom is much the lighter. The layer is held still too, so the stretch of a heavy atom's bond to one of its light atoms can be several times too low. The layer's copies are spectators, and whatever the equation names is added to them. Every structure has that same count, which stay whole on the slab but are arranged anew, and its energy is taken against the layer alone, as its own search arranged it, which needn't be the lowest way. What is added can squeeze the spectators into the rest of a small cell, which can cost more than on a wide face at this coverage. Only a metal atom that is added, bare or in a complex, may bond to spectators, and not if one of its ligands is their like. Any other bond to one counts as another species, and so as another step. Whether such a layer would form, or last at a process's temperature, isn't tested here.", "the_layer_alone_in_rev-vdW-DF2": {"copies_by_their_bonds": {"O to 3 Ir": 10}}, "known_errors": ["Against 9 binding energies of H, O and small molecules on Ru, Rh and Ir, derived from measurements, the mean absolute error was 0.33 eV (29% of the mean size) in rev-vdW-DF2, 0.49 (43%) in r²SCAN+rVV10, 0.33 (29%) in optB88-vdW and 0.29 (25%) in RPBE. In rev-vdW-DF2, all of them were too strong. RPBE's error is mostly that of NH₃ and two alkanes, which it binds too weakly or not at all. In rev-vdW-DF2, 7 differences between them of over 0.2 eV (0.61 on average) were 25% off, and 100% had the right sign. So rev-vdW-DF2 missed our pass mark (0.2 eV and 25%, with differences under 50% off and 85% right in sign). Trends between faces are barely tested. No measured case had a halogen, a precursor or a large ligand, or was on Mo or a compound.", "That check is of clean faces. Among spectators only two values were checked, water's binding among O on Ru and CO's barrier to burning among O on Rh (with 0.44 of a layer, against the measured 0.5), and the mean absolute error was 0.18 eV (20% of the mean size) in rev-vdW-DF2, 0.33 (37%) in r²SCAN+rVV10, 0.18 (21%) in optB88-vdW and 0.27 (30%) in RPBE. These are too few for a pass.", "A lower arrangement may exist. A fragment that is no step's reactant has seldom had such a start.", "Of 161 random states and tops on covered faces, a search twice as long from another seed found one lower by over 0.1 eV for 29 (18%), by 1.12 eV at most, and only a higher one for 25. It found one for 1 of the 2 that had none.", "In 14 random cases with no spin in the narrower cells, VASP's r²SCAN+rVV10 gave the saddles' heights over their two ends within 0.008 eV of this program's on average (1.0% of their mean size), and 0.04 eV at worst."], "search": "The learned potential PET-MAD relaxed 56 starts, and then 32 changes to the lowest. Another learned potential relaxed the lowest again. DFT relaxed 3 of the proposed structures.", "reaction": "CO(g) → CO*", "its_energy_eV": {"covered": {"rev-vdW-DF2": -1.54, "r²SCAN+rVV10": -1.78, "optB88-vdW": -1.48, "RPBE": -1.05, "range": "0.73 eV, 50% of their mean size (0.30 eV without RPBE)", "signs": "agree"}, "clean": {"rev-vdW-DF2": -2.18, "r²SCAN+rVV10": -2.43, "optB88-vdW": -2.13, "RPBE": -1.8}}, "rise_from_the_clean_face_eV": {"rev-vdW-DF2": 0.64, "r²SCAN+rVV10": 0.65, "optB88-vdW": 0.66, "RPBE": 0.75, "range": "0.11 eV, 16% of their mean size (0.02 eV without RPBE)", "signs": "agree"}, "in_rev-vdW-DF2": {"bonded": "C to 1 Ir", "bonded_on_the_clean_face": "C to 1 Ir", "bonds_to_the_slab_Å": {"C1–Ir(s)": [1.86]}, "own_bonds_Å": {"C1–O2": 1.15}, "bader_charge_e": -0.04, "bader_charges_e": {"C1": 1.01, "O2": -1.05}, "work_function_eV": {"the_layer_alone": 6.36, "with_it": 6.36}, "wavenumbers_cm-1": "72 73 457 459 474 2036", "to_the_nearest_spectators_Å": ["C1–O(l) 3.11", "C1–O(l) 3.13", "C1–O(l) 3.20"], "structure_Å": "C1 0.00 0.00 1.93; O2 -0.01 0.01 3.08; Ir(s) 0.03 -0.02 0.07; O(l) -2.60 1.55 1.23; O(l) -0.03 -3.06 1.26; O(l) 2.72 1.53 1.23"}, "run_times": ["a search for a fragment's layers with the learned potential PET-MAD (114 atoms): 1,346 s on 16 vCPUs (AMD EPYC).", "anneals by molecular dynamics, and relaxations with a learned potential, and not DFT (106 atoms): 139 s on one shared H100.", "relaxations with a learned potential, and not DFT, 2 runs (106 to 108 atoms): 1 s each on one shared H100.", "rev-vdW-DF2 relaxation of a slab in our DFT code, 8 runs (106 to 108 atoms): 68 to 164 s each on 16 vCPUs (AMD EPYC, Intel Xeon).", "rev-vdW-DF2 single point on a slab in our DFT code, with a search for lower electronic states, 3 runs (106 to 108 atoms): 48 to 505 s each on 16 vCPUs (AMD EPYC).", "a search for a fragment's poses with the learned potential PET-MAD (98 atoms): 158 s on 16 vCPUs (AMD EPYC).", "a search for a fragment's poses among spectators with the learned potential PET-MAD (108 atoms): 197 s on 16 vCPUs (AMD EPYC).", "r²SCAN+rVV10 single point on a slab in our DFT code, with a search for lower electronic states, 2 runs (106 to 108 atoms): 225 to 228 s each on 16 vCPUs (AMD EPYC).", "optB88-vdW single point on a slab in our DFT code, with a search for lower electronic states, 2 runs (106 to 108 atoms): 71 to 72 s each on 16 vCPUs (AMD EPYC).", "RPBE single point on a slab in our DFT code, with a search for lower electronic states, 2 runs (106 to 108 atoms): 48 to 59 s each on 16 vCPUs (AMD EPYC).", "rev-vdW-DF2 force constants of an adsorbate by finite differences in our DFT code (108 atoms): 317 s on 16 vCPUs (AMD EPYC)."]}